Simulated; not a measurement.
{"material": "amorphous Si₃N₄", "defect": "C in place of N", "method": "These results are calculated by density functional theory, in the hybrid HSE06 unless a key names another functional. The film is modelled by 6 periodic cells, with no surface, which were chosen from 32 for a low energy, a wide gap and few dangling bonds. First learned NEP potentials quenched them from the melt at about 20 K/ps and a chosen density, with springs against gas molecules, and the learned PET-MAD-S 1.6 annealed those. r²SCAN then aged each by keeping whichever of over 100 local disturbances lowered it, and r²SCAN+rVV10 relaxed it to zero stress. Plain r²SCAN then relaxed its atoms once more. Each site is a random N atom of a cell. The film only relaxes about the defect, and isn't melted or annealed with it, so an impurity that was there during growth may be bonded otherwise. Our plane-wave PAW DFT code relaxed each charge at fixed volume and spin, first in r²SCAN (500 eV) from distorted starts and from the neighbouring charges' structures, and then in HSE06 (450 eV) from the best of those, at Γ. Spin–orbit coupling and zero-point motion are left out. Charged cells have Kumagai and Oba's correction, and vertical levels that of Gake et al., both in our own code, with the film's dielectric constants from perturbation theory in r²SCAN, at Γ in one to three of its cells.", "known_error": "In our tests, mostly on vacancies, H and main-group guests in oxides and nitrides, a site's thermodynamic level in HSE06 moved by 0.05 eV in VASP at the same structures (root mean square), by 0.2 in a cell four times as large, and by 0.2 with 60% more starts, which moved a mean of six sites by 0.1. Most hardly moved, and a few by 1 eV or more. Those starts moved HSE06's vertical levels by 0.4 eV, and formation energies in both HSE06 and r²SCAN by 0.2, apart from two sites in Si₃N₄. Where we compared them, HSE06's gaps of such cells lay from about 1.5 eV under measured ones (SiO₂ and AlN) to about 1 over (Nb₂O₅), so whether a level near an edge is in a real film's gap isn't settled.", "check_against_measurements": "We found no measured level of an identified defect in an amorphous nitride. In HSE06, eleven vertical levels in amorphous oxides were 0.9 eV from measured absorption, photoemission and detrapping energies (root mean square), which misses our bar of 0.6, though an absorption also has the attraction that these leave out. The error in a change was 1.2 eV, against 2.1 for predicting none. HSE06's thermodynamic levels in two silicate glasses failed against redox potentials in melts: under 80% of pairs were in order, and changes were worse than predicting none. A melt compensates each charge and these cells don't, and the errors follow the defect's charge, by about 1 eV for each unit.", "warnings": ["Some of these results are doubtful; see the notes after them."], "definitions": "A level is the Fermi level at which two relaxed charges are equal in energy, whatever barrier lies between them. A vertical level keeps the atoms of its first charge, and has no attraction between electron and hole. Each method's edges are its own highest filled and lowest empty levels of the same cell with nothing added. They can be tail states, and they and the film's own traps can lie on the miscoordinated atoms that a fast quench leaves. U is the level at which a charge gains an electron less that at which it loses one. It is given only at sites where every carrier is on or beside the defect, so its mean needn't be the difference of the mean levels. A carrier counts as spread if under about half of it lies in a sphere of 15 atoms' volume. So small a cell can't hold a shallow, hydrogen-like state. A state with no unpaired electron is spin-restricted. Each method has its own state of each charge, which is the lowest that it found, except that one with a spread carrier has to be 0.7 eV lower to count, and one with a carrier trapped elsewhere 0.5 eV. Charges that weren't tried can be lower, as the film itself can trap further carriers. A bond is any contact within 0.45 Å of the covalent radii's sum that no third atom bridges at over 80°. Formation energies have the Fermi level at the method's own valence edge, and exchange atoms with graphite and N₂ molecules. They leave out what the glass itself gained, where undoing the defect shows a gain. An atom's spin or share is that in its Voronoi cell.", "charges_tried": ["+2", "+1", "0", "−1"], "site": "1 of 6", "place_angstrom": [10.16, 8.44, 5.83], "bonds_of_the_N_that_was_there_in_r2scan": "Si at 1.71, Si at 1.73, Si at 1.75 Å", "the_host_cells_atoms_by_number_of_bonds_in_r2scan": {"N": {"2": 2, "3": 59, "4": 3}, "Si": {"4": 47, "5": 1}}, "structure_before_relaxing_made_from_the_r2scan_host": {"lattice_angstrom": [[10.575, -0.064, 0.261], [-0.064, 10.598, 0.263], [0.263, 0.264, 11.013]], "positions_angstrom": {"N1": [5.86, 10.84, 11.1], "N2": [1.04, 10.21, 10.11], "N3": [1.37, 6.85, 0.72], "N4": [6.43, 2.37, 1.78], "N5": [6.8, 9.66, 8.43], "N6": [8.39, 6.2, 10.45], "N7": [9.11, 1.7, 3.11], "N8": [3.41, 5.21, 10.64], "N9": [2.42, 2.71, 6.55], "N10": [6.67, 8.37, 11.04], "N11": [2.14, 8.82, 8.37], "N12": [4.31, 4.57, 7.54], "N13": [10.57, 7.93, 3.21], "N14": [2.46, 6.14, 8.75], "N15": [5.8, 4.85, 0.33], "N16": [7.61, 4.13, 3.67], "N17": [10.26, 10.36, 1.89], "N18": [6.0, 1.8, 7.98], "N19": [4.03, 0.7, 6.29], "N20": [7.78, 2.88, 6.27], "N21": [1.61, 2.52, 3.01], "N22": [7.38, 2.46, 10.07], "N23": [0.66, 5.0, 5.82], "N24": [8.38, 9.47, 3.97], "N25": [6.26, 0.21, 5.34], "N26": [8.85, 6.24, 7.53], "N27": [10.48, 2.3, 5.57], "N28": [8.78, 1.52, 8.12], "N29": [8.35, 6.68, 4.36], "N30": [3.2, 0.76, 8.81], "N31": [2.04, 1.33, 0.42], "N32": [7.31, 10.53, 1.84], "N33": [1.06, 0.19, 6.83], "N34": [1.49, 5.61, 3.24], "N35": [4.04, 6.52, 1.69], "N36": [0.43, 5.0, 10.42], "N37": [5.37, 7.15, 4.33], "N38": [10.44, 2.09, 10.45], "N39": [3.53, 3.65, 1.97], "N40": [6.86, 6.54, 2.11], "N41": [10.54, 3.8, 8.13], "N42": [7.3, 8.27, 6.18], "N43": [0.49, 6.99, 7.58], "N44": [6.46, 5.39, 5.93], "N45": [9.54, 5.72, 2.01], "N46": [3.12, 4.54, 4.73], "N47": [3.68, 8.89, 10.78], "N48": [2.29, 3.32, 9.22], "N49": [8.63, 10.54, 10.34], "N50": [7.07, 4.43, 8.45], "N51": [9.64, 9.11, 8.41], "N52": [4.94, 8.86, 2.1], "N53": [4.69, 2.59, 10.42], "N54": [8.99, 0.14, 5.95], "N55": [4.15, 0.78, 2.23], "N56": [5.3, 2.98, 5.49], "N57": [2.66, 7.0, 5.89], "N58": [3.76, 9.32, 4.57], "N59": [6.28, 6.78, 8.38], "N60": [2.3, 9.06, 2.24], "N61": [4.75, 8.52, 6.75], "N62": [8.3, 3.71, 0.99], "N63": [0.56, 10.64, 4.13], "Si64": [5.8, 1.62, 9.67], "Si65": [0.72, 9.53, 2.73], "Si66": [7.63, 9.87, 5.49], "Si67": [2.42, 4.09, 3.21], "Si68": [3.72, 9.75, 2.94], "Si69": [4.95, 8.96, 0.35], "Si70": [2.12, 7.3, 7.59], "Si71": [2.7, 9.78, 9.67], "Si72": [0.77, 0.85, 11.01], "Si73": [4.17, 4.9, 0.93], "Si74": [7.39, 2.81, 8.03], "Si75": [10.58, 10.13, 5.98], "Si76": [6.89, 6.89, 5.23], "Si77": [8.92, 1.62, 9.87], "Si78": [9.34, 8.07, 4.35], "Si79": [0.84, 3.38, 6.35], "Si80": [9.26, 5.02, 0.46], "Si81": [5.87, 5.29, 7.54], "Si82": [10.4, 5.42, 7.49], "Si83": [5.35, 7.23, 2.63], "Si84": [7.79, 5.95, 8.82], "Si85": [7.97, 2.89, 2.5], "Si86": [0.63, 3.56, 9.45], "Si87": [6.81, 3.87, 5.22], "Si88": [6.26, 8.34, 7.6], "Si89": [1.91, 5.74, 4.95], "Si90": [9.7, 7.76, 7.34], "Si91": [5.56, 1.5, 6.33], "Si92": [8.32, 10.19, 8.65], "Si93": [6.71, 3.36, 0.37], "Si94": [8.81, 0.06, 2.5], "Si95": [3.34, 4.7, 8.97], "Si96": [7.46, 9.94, 11.36], "Si97": [8.1, 5.7, 3.0], "Si98": [3.16, 2.06, 9.98], "Si99": [0.45, 6.52, 2.19], "Si100": [6.74, 6.39, 0.4], "Si101": [1.89, 6.0, 10.43], "Si102": [9.05, 1.78, 6.37], "Si103": [2.88, 2.01, 1.82], "Si104": [3.81, 3.69, 6.05], "Si105": [0.2, 1.76, 3.68], "Si106": [4.66, 10.0, 5.84], "Si107": [2.61, 1.06, 7.12], "Si108": [0.65, 9.73, 8.48], "Si109": [2.79, 7.73, 1.17], "Si110": [4.08, 7.78, 5.33], "Si111": [5.81, 0.81, 1.54], "C112": [10.16, 8.44, 5.83]}}, "gap_in_hse06_ev": 4.44, "gap_in_r2scan_ev": 3.48, "levels": [{"charges": "+2/+1", "above_valence_edge_in_hse06_ev": 0.41, "below_conduction_edge_in_hse06_ev": 4.03, "above_valence_edge_in_r2scan_ev": -0.16}, {"charges": "+1/0", "above_valence_edge_in_hse06_ev": 2.65, "below_conduction_edge_in_hse06_ev": 1.79, "above_valence_edge_in_r2scan_ev": 1.74}, {"charges": "0/−1", "above_valence_edge_in_hse06_ev": 1.97, "below_conduction_edge_in_hse06_ev": 2.47, "above_valence_edge_in_r2scan_ev": 1.38}, {"charges": "+1/−1", "above_valence_edge_in_hse06_ev": 2.31, "below_conduction_edge_in_hse06_ev": 2.13, "above_valence_edge_in_r2scan_ev": 1.56}], "vertical_levels": [{"from_charge": "+2", "to_charge": "+1", "above_valence_edge_in_hse06_ev": 1.56, "below_conduction_edge_in_hse06_ev": 2.87}, {"from_charge": "+1", "to_charge": "+2", "above_valence_edge_in_hse06_ev": -0.65, "below_conduction_edge_in_hse06_ev": 5.08, "notes_on_hse06": ["Here it lies within the valence band."]}, {"from_charge": "0", "to_charge": "−1", "above_valence_edge_in_hse06_ev": 2.88, "below_conduction_edge_in_hse06_ev": 1.56}, {"from_charge": "−1", "to_charge": "0", "above_valence_edge_in_hse06_ev": 1.1, "below_conduction_edge_in_hse06_ev": 3.34}], "u_by_charge_in_hse06_ev": {"+1": 2.24, "0": -0.68}, "states_in_hse06": [{"charge": "+2", "unpaired_electrons": 1, "carriers": "on or beside the defect", "lowest_of_the_charges_tried_at_fermi_levels": "below 0.41 eV", "formation_energy_in_r2scan_ev": 2.01, "correction_included_in_hse06_ev": 0.8, "bonds_of_the_added_C": "N at 1.40, Si at 1.89, Si at 1.90, Si at 1.93 Å", "new_bonds_between_anions": ["N43–C112 at 1.40 Å"], "atoms_with_most_spin": [{"atom": "C112", "spin": 0.38}, {"atom": "N43", "spin": 0.29, "from_the_added_atom_angstrom": 1.4, "bonds": "C at 1.40, Si at 1.73, Si at 1.89, Si at 2.23 Å"}], "unpaired_electrons_tried_in_either_method": [1, 3], "starts": {"HSE06": 1, "r²SCAN": 16}, "largest_force_ev_per_angstrom": 0.008, "relaxed_positions_of_atoms_that_moved_over_0.15_angstrom": {"N8": [3.33, 5.6, 10.26], "N12": [4.24, 4.73, 7.47], "N14": [1.68, 6.06, 8.4], "N23": [0.85, 5.02, 5.92], "N26": [9.19, 6.26, 7.89], "N39": [3.35, 3.74, 1.68], "N42": [7.59, 8.2, 6.35], "N43": [0.48, 7.56, 6.54], "N57": [2.81, 6.97, 5.81], "N61": [4.91, 8.49, 6.7], "Si70": [2.03, 7.47, 7.31], "Si73": [4.05, 4.99, 0.68], "Si75": [10.74, 10.23, 5.95], "Si82": [10.71, 5.46, 7.65], "Si90": [9.26, 7.85, 7.26], "Si95": [3.1, 4.79, 8.75], "Si101": [1.67, 6.08, 10.33], "C112": [10.46, 8.36, 5.88]}}, {"charge": "+1", "unpaired_electrons": 0, "carriers": "on or beside the defect", "lowest_of_the_charges_tried_at_fermi_levels": "above 0.41 eV and below 2.31 eV", "formation_energy_in_r2scan_ev": 1.85, "correction_included_in_hse06_ev": 0.2, "bonds_of_the_added_C": "N at 1.52, Si at 1.80, Si at 1.85, Si at 1.87 Å", "new_bonds_between_anions": ["N43–C112 at 1.52 Å"], "unpaired_electrons_tried_in_either_method": [0, 2], "starts": {"HSE06": 1, "r²SCAN": 16}, "largest_force_ev_per_angstrom": 0.034, "relaxed_positions_of_atoms_that_moved_over_0.15_angstrom": {"N8": [3.35, 5.58, 10.27], "N12": [4.23, 4.71, 7.45], "N14": [1.73, 6.05, 8.41], "N23": [0.84, 5.03, 5.87], "N26": [9.14, 6.27, 7.87], "N39": [3.35, 3.73, 1.69], "N42": [7.53, 8.2, 6.34], "N43": [0.48, 7.48, 6.69], "N46": [3.18, 4.5, 4.59], "N57": [2.82, 6.98, 5.8], "Si70": [2.05, 7.46, 7.32], "Si73": [4.05, 4.98, 0.69], "Si82": [10.72, 5.57, 7.58], "Si90": [9.33, 7.88, 7.29], "Si95": [3.1, 4.79, 8.75], "Si101": [1.69, 6.07, 10.32], "C112": [10.4, 8.3, 5.9]}}, {"charge": "0", "unpaired_electrons": 1, "carriers": "on or beside the defect", "formation_energy_in_r2scan_ev": 3.59, "bonds_of_the_added_C": "Si at 1.78, Si at 1.81, Si at 1.83 Å", "atoms_with_most_spin": [{"atom": "C112", "spin": 0.73}], "unpaired_electrons_tried_in_either_method": [1], "starts": {"HSE06": 1, "r²SCAN": 13}, "largest_force_ev_per_angstrom": 0.038}, {"charge": "−1", "unpaired_electrons": 0, "lowest_of_the_charges_tried_at_fermi_levels": "above 2.31 eV", "formation_energy_in_r2scan_ev": 4.97, "correction_included_in_hse06_ev": 0.21, "bonds_of_the_added_C": "Si at 1.74, Si at 1.76, Si at 1.78 Å", "unpaired_electrons_tried_in_either_method": [0], "starts": {"HSE06": 1, "r²SCAN": 8}, "largest_force_ev_per_angstrom": 0.028, "relaxed_positions_of_atoms_that_moved_over_0.15_angstrom": {"N13": [10.5, 7.96, 3.08], "N43": [0.51, 6.93, 7.77], "C112": [10.32, 8.34, 5.82]}}], "notes_on_the_results": {"warnings": ["In Si₃N₄, in both HSE06 and r²SCAN, a longer search lowered a few sites of defects in place of N by 2 eV or more, as the network rebonded about them, so these formation energies are the least settled."]}}